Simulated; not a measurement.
{"formula": "BaCoNiP2", "space_group": "I-4m2", "property": "magnetocrystalline anisotropy and orbital moments", "method": {"name": "r²SCAN with spin–orbit coupling, in the projected form, by second variation, summed by tetrahedra", "program": "dft", "known_error": "On 20 ferromagnetic metals in our tests, given their measured structures and orders, it had the measured easy direction for 16 and the anisotropy constant within a factor of two for 10, but another order can reverse its sign. r²SCAN has no unique form for spins that can tilt. On 60 random magnets with small cells, in the DFT code but with smearing, older PAW data and coarser k-meshes, the spin–orbit part in its multicollinear form, which we trust less, differed from the projected form's by a median of 21%, and had the other sign for 6. In the projected form, second variation came within 10% of self-consistent runs for 56 of the 58 of those that had both."}, "notes": ["In the calculated order, spins are opposed in all of the Co–Co pairs at 3.83 Å and in none at 5.42 Å. The real crystal's pattern can be another.", "The anisotropy is for 0 K, and includes the dipolar energy. We haven't tested the orbital moments against measurements.", "The remaining notes are on the crystal's structure and ground state.", "r²SCAN puts the magnetic metals Cr, Fe and Co too low in energy beside many of their compounds, so one that has been made can seem unstable, most of all where that element is among its competing phases.", "r²SCAN can give a metal moments that are too large, or that the real one lacks, and can choose the wrong order."], "caution": "The crystal's structure or ground state is in some doubt; see the notes after the results.", "structure": {"cell": {"a": 3.83, "c": 12.362}, "sites": [["Ba", "2a", 0, 0, 0], ["Co", "2c", 0, 0.5, 0.25], ["Ni", "2d", 0, 0.5, 0.75], ["P", "4e", 0, 0, 0.3426]], "relaxed_in": "r²SCAN", "starting_structure": "a calculated one from the Alexandria database"}, "values": {"anisotropy_constant_MJ_per_m3": 0.11, "anisotropy_energy_meV_per_magnetic_atom": 0.063, "easy_axis": "[1 −1 0]", "hard_axis": "c", "direction_is_clear_of_the_k_point_error": true, "orbital_moments_μB": {"spins along [1 −1 0]": {"Co": 0.047}, "spins along [110]": {"Co": 0.047}}}, "ground_state": {"method": "r²SCAN", "program": "dft", "energy_above_hull_meV_per_atom": 8, "magnetic_order": "antiferromagnetic", "kind_of_order_is_decided_in_this_method": false}, "notes_on_the_results": {"notes": ["Spin–orbit coupling is added to the collinear state by second variation. In r²SCAN the spin moments within atomic spheres are Co ±1.27 μB.", "The easiest direction is [1 −1 0]. Spins along [110] cost 0.063 meV per magnetic atom more, and along c, the hardest, 0.239. The barrier between the first two is K = 0.112 MJ/m³, to within about 0.019 from the k-points and how they are summed. The order has less symmetry than the crystal, and this is for the domain whose spins are reversed by the shortest step along [1 −1 1] and kept by that along [111].", "In meV per magnetic atom, the energy along [110] less that along [1 −1 0] is made of +0.062 from spin–orbit coupling in second variation with smearing, +0.001 from removing the smearing and +0.000 from the dipolar fields between the atoms (without a sample's shape). Half the change in each element's spin–orbit energy is Ba +0.019, Co +0.024, Ni +0.019, P −0.001. That splits what two elements cause together equally between them, and would add up to the first part if second order were exact.", "Orbital moments are means over a site's atoms, projected on orthogonalised (Löwdin) atomic orbitals, in second variation, and positive where parallel to the atom's spin.", "The dipolar part is summed over the spin density of the run without spin–orbit coupling. It leaves out each atom's field on itself, taking an atom to be all the points that lie nearest to it.", "In its projected form, r²SCAN sees the spin density only along the direction that is being tested, so a tilt of the spins away from that direction has no exchange field.", "The finest k-mesh has 2,400 points. The directions' energies are summed on it by tetrahedra, which have no smearing but converge more slowly with the k-mesh. The density, the spin and orbital moments and the elements' shares have a Gaussian smearing of 0.1 eV. The PAW data and the cutoff, of 561 eV, are the defaults of the DFT code.", "The remaining notes are on the crystal's structure and ground state.", "The magnetic order is undecided, since the lowest states are too close to rank with confidence."]}, "run_times": {"this_property": ["r²SCAN single point (10 atoms, 300 k-points, spin-polarised): 38 s on 4 vCPUs (Intel Xeon).", "NumPy and SciPy, dipolar sum over the spin density: 5 s on 4 vCPUs (Intel Xeon).", "r²SCAN single point with force-theorem magnetic anisotropy, continued from the converged state (10 atoms, 300 k-points, 2,400-point k-mesh for the non-self-consistent bands, spin-polarised): 10 min on 4 vCPUs (Intel Xeon).", "Together these used 44 vCPU-minutes."]}}